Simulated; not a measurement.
{"formula": "CaYAsS", "space_group": "R3m", "property": "band gap under pressure", "method": {"name": "r²SCAN, from cells of slightly less and more volume with the shape and atoms relaxed, at 0 K", "program": "dft", "known_error": "In our tests of r²SCAN on nine mostly stiff crystals without moments, the gap's dE/d ln V was on average 1.0 eV from the measured one and its dE/dP 7 meV per GPa, though a soft crystal's error per GPa can be many times that."}, "structure": {"cell": {"a": 4.091, "c": 20.085}, "sites": [["Ca", "3a", 0, 0, 0], ["Y", "3a", 0, 0, 0.4978], ["As", "3a", 0, 0, 0.7533], ["S", "3a", 0, 0, 0.2468]], "relaxed_in": "r²SCAN", "starting_structure": "a calculated one from the Alexandria database"}, "values": {"gap_slope_with_pressure_meV_per_GPa": -51.4, "gap_slope_with_log_volume_eV": 3.4, "least_direct_gap_slope_with_log_volume_eV": 2.63, "hydrostatic_bulk_modulus_GPa": 66.2}, "ground_state": {"method": "r²SCAN", "program": "dft", "energy_above_hull_meV_per_atom": 86, "band_gap_eV": 0.7, "magnetic_order": "none"}, "notes_on_the_results": {"notes": ["With 2% less and more volume (steps of 0.02 in ln V), and the shape and atoms relaxed, the pressure changes by +1.38 and −1.27 GPa, which is a bulk modulus of 66.2 GPa. Each 1% of volume changes a by 0.32% and c by 0.36%.", "The r²SCAN gap changes by −69 meV when squeezed and by +67 meV when stretched, so dE/d ln V is 3.40 eV and dE/dP is −51.4 meV per GPa.", "The least direct gap changes by −54 meV when squeezed and by +51 meV when stretched, so its dE/d ln V is 2.63 eV and its dE/dP is −39.8 meV per GPa.", "The remaining notes are on the crystal's structure and ground state.", "At its size, the gap in r²SCAN is typically 20 to 40% too narrow, by our tests, and can be under half the real one."]}, "run_times": {"this_property": ["r²SCAN relaxation in a fixed cell, 5 runs (4 atoms, 500 k-points): from 9 s (1 step) to 18 s (4 steps) on 4 vCPUs (AMD EPYC), summing to 71 s.", "r²SCAN single point with band energies, 3 runs (4 atoms, 256 k-points, bands at 39 k-points): 6 to 7 s each on 4 vCPUs (AMD EPYC), summing to 20 s.", "Together these used 6.1 vCPU-minutes."]}}